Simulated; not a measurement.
{"formula": "BaMn2PN", "space_group": "Cmcm", "property": "Bader charges", "method": {"name": "r²SCAN, with Bader's analysis of the density", "program": "our DFT code", "known_error": "In our tests on over 100 crystals, our DFT code's and VASP's mean charges of an element differed by 0.01 e in the median, and by about 0.3 e at most, in perchlorates, where our DFT code's match a calculation with all the electrons."}, "notes": ["A Bader charge is not an oxidation state: in a salt it's usually smaller, and in an alloy it also counts how the atoms share the space.", "Our own script averages the atoms' charges, and gives any maximum of the density on a bond between two like atoms of a non-metal or metalloid to those atoms.", "The remaining notes are on the crystal's structure and ground state.", "r²SCAN can choose the wrong magnetic order, or give one to a crystal that really has none."], "caution": "The crystal's structure or ground state is in some doubt; see the notes after the results.", "values": {"mean_charges_e": {"Ba": 1.33, "Mn": 0.97, "P": -1.63, "N": -1.63}, "mean_basin_volumes_Å3": {"Ba": 26.7, "Mn": 12.0, "P": 26.6, "N": 16.4}}, "structure": {"cell": {"a": 5.493, "b": 12.582, "c": 5.423}, "sites": [["Ba", "4c", 0, 0.2471, 0.25], ["Mn", "8e", 0.2676, 0, 0], ["P", "4c", 0, 0.8856, 0.25], ["N", "4c", 0, 0.5633, 0.25]], "relaxed_in": "r²SCAN", "starting_structure": "a calculated one from the Alexandria database"}, "ground_state": {"method": "r²SCAN", "program": "our DFT code", "energy_above_hull_meV_per_atom": 24, "magnetic_order": "antiferromagnetic"}, "notes_on_the_results": {"notes": ["The remaining notes are on the crystal's structure and ground state.", "Without a U, the gap in r²SCAN of a compound with moments on an open d shell can be several times too narrow."]}, "run_times": {"this_property": ["Our DFT code, r²SCAN single point with Bader charges (10 atoms, 200 k-points, spin-polarised): 64 s on 4 vCPUs (AMD EPYC)."]}}